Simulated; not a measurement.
{"formula": "Fe3Ge", "space_group": "Pm-3m", "property": "vacancy", "of": {"defect": "Ge vacancy", "charge": 0}, "method": {"name": "r²SCAN supercell, relaxed in a fixed cell", "program": "dft", "known_error": "In 25 pure metals the vacancy's energy was 0.3 eV from the measured one on average and up to 1.1 eV off; no alloy or metallic compound was checked, and of magnetic compounds only two oxides, whose O vacancies were 0.3 and 0.9 eV too high."}, "notes": ["It is in a ferromagnetic supercell of 64 atoms that repeats every 10.4 Å.", "In the compound the chemical potential of Ge is at most its element's, and wherever it is lower, the vacancy costs less by as much.", "The remaining notes are on the crystal's structure and ground state.", "r²SCAN can give a metal moments that are too large, or that the real one lacks, and can choose the wrong order."], "caution": "The crystal's structure or ground state is in some doubt; see the notes after the results.", "values": {"formation_energy_with_its_atom_put_in_its_element_eV": 2.36, "the_same_with_no_atom_moved_eV": 2.54, "element_as": "Ge (space group Fd-3m)", "change_of_net_moment_muB": -0.3}, "structure": {"cell": {"a": 3.663}, "sites": [["Fe", "3c", 0, 0.5, 0.5], ["Ge", "1a", 0, 0, 0]], "relaxed_in": "r²SCAN", "starting_structure": "a calculated one from the Materials Project"}, "ground_state": {"method": "r²SCAN", "program": "dft", "energy_above_hull_meV_per_atom": 0, "magnetic_order": "ferromagnetic"}, "notes_on_the_results": {"notes": ["Relaxing moves the nearest atoms: 12 Fe by 0.05 Å inwards on average.", "A learned potential (PET-OMat) gave DFT its first guess, and found no other low minimum by pushing the atoms around this vacancy.", "The remaining notes are on the crystal's structure and ground state.", "Only estimates put some other structures of this formula higher, so one may still be lower. They rest partly on a stored DFT result in the DFT code's r²SCAN, and partly on a structure that a learned potential relaxed, and DFT didn't."]}, "run_times": {"this_property": ["The learned potential PET-OMat, relaxations of a supercell with a vacancy (63 atoms, 1 defect position): 22 s on 16 vCPUs (AMD EPYC).", "r²SCAN relaxation in a fixed cell, 2 runs (3×3×3 k-mesh, spin-polarised, 4 steps): 26 s (64 atoms) and 37 s (63 atoms) on 16 vCPUs (AMD EPYC).", "r²SCAN single point, 2 runs (4 atoms, spin-polarised): 3 s (432 k-points) and 7 s (3,456 k-points) on 4 vCPUs (AMD EPYC).", "r²SCAN single point, 2 runs (63 atoms, spin-polarised): 29 s (3×3×3 k-mesh) and 94 s (6×6×6 k-mesh) on 16 vCPUs (AMD EPYC).", "Together these used 56 vCPU-minutes.", "Its runs, timed or not, include those on the perfect crystal, but not any shared ones behind its element's energy."]}}